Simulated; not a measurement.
{"formula": "Li2CaCeF8", "space_group": "I-4", "property": "effective masses", "method": {"name": "r²SCAN without spin–orbit coupling or phonons, as the bare bands' conductivity masses, averaged over each edge's carriers at 300 K", "program": "The DFT code and BoltzTraP2 26.3.1"}, "notes": ["A carrier's mass is the harmonic mean over directions.", "The distance to the next band is the least at one k-point, among the states within 0.1 eV of the edge.", "Values are capped at 50 mₑ. A heavier mass is only rough, and the interpolation's noise can make it far too light.", "Coordinates of k are in the reciprocal axes of the conventional cell.", "The remaining notes are on the crystal's structure and ground state.", "The gap of a halide in r²SCAN is typically 25 to 35% too narrow, by our tests."], "caution": "Some of these results are doubtful; see the notes after them.", "structure": {"cell": {"a": 5.196, "c": 10.917}, "sites": [["Li", "2a", 0, 0, 0], ["Li", "2c", 0, 0.5, 0.25], ["Ca", "2b", 0, 0, 0.5], ["Ce", "2d", 0, 0.5, 0.75], ["F", "8g", 0.1586, 0.2746, 0.9141], ["F", "8g", 0.1686, 0.7768, 0.3285]], "relaxed_in": "r²SCAN", "starting_structure": "a calculated one, made by putting other elements into a structure from the Materials Project or the Crystallography Open Database and relaxing it with the learned potential PET-OMat"}, "values": {"electron_mass_mₑ": "over 50", "electron_masses_by_direction_mₑ": {"in the ab plane": "over 50", "along c": "over 50"}, "electron_density_of_states_mass_mₑ": "over 50", "conduction_bottom_at": "Γ", "distance_to_the_next_conduction_band_eV": 0.03, "hole_mass_mₑ": 11, "hole_masses_by_direction_mₑ": {"in the ab plane": 15, "along c": 7.1}, "hole_density_of_states_mass_mₑ": 21, "effective_density_of_valence_states_at_300_K_per_cm3": 2.4e+21, "valence_top_at": "Γ", "distance_to_the_next_valence_band_eV": 0.0}, "ground_state": {"method": "r²SCAN", "program": "dft", "energy_above_hull_meV_per_atom": 0, "magnetic_order": "none"}, "notes_on_the_results": {"notes": ["Electrons, whose edge lies at Γ: 2500 mₑ in the ab plane and 4600 along c, with a harmonic mean of 3000. Their density-of-states mass, with all bands and valleys, is 79 mₑ. At the edge's own wavevector, the next band lies 0.05 eV higher. Among the states within 0.1 eV of the edge, that vertical distance falls to about 0.03 eV.", "With spin–orbit coupling the conduction bottom is at a point near k = (0.11, 0.39, 0), so the electrons' masses may differ from these.", "With spin–orbit coupling the valence top is at a point near k = (0.57, 0.11, 0.04), so the holes' masses may differ from these.", "The conduction band may be cerium's 4f, which r²SCAN misplaces."], "on_the_method": {"known_error": "We have no test on bands as narrow as its electrons' and holes', whose masses depend strongly on the functional, and whose real carriers often hop as small polarons."}}, "run_times": {"this_property": ["r²SCAN single point with band energies, 3 runs (12 atoms, 75 k-points): from 7 s (bands at 1 k-point) to 20 s (bands at 67 k-points) on 4 vCPUs (Intel Xeon), summing to 41 s.", "r²SCAN single point with band energies, 3 runs (12 atoms, 75 k-points): from 19 s (bands at 289 k-points) to 26 s (bands at 320 k-points) on 16 vCPUs (Intel Xeon), summing to 69 s.", "BoltzTraP2, band interpolation and Boltzmann transport (12 atoms, 15 bands, 371 irreducible k-points): 10 s on 4 vCPUs (AMD EPYC).", "Together these used 22 vCPU-minutes."]}}